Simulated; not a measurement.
{"formula": "InF", "space_group": "Pnma", "property": "band gap", "method": {"name": "HSE06, without phonons or spin–orbit coupling, but for the values that name the coupling", "program": "dft", "known_error": "In our tests HSE06 closed several narrow gaps, of up to 0.3 eV, and an optical one of 0.75 eV. A zero can also be false where the real crystal has a lower symmetry."}, "notes": ["The calculation keeps the crystal's symmetry, so it could miss a gap that needs orbitals or charges to order, or atoms to pair."], "caution": "The crystal's structure or ground state is in some doubt; see the notes after the results.", "structure": {"cell": {"a": 4.664, "b": 4.092, "c": 7.914}, "sites": [["In", "4c", 0.2193, 0.25, 0.1129], ["F", "4c", 0.5204, 0.25, 0.8947]], "relaxed_in": "r²SCAN+rVV10", "starting_structure": "a calculated one from the Alexandria database"}, "values": {"band_gap_eV": 0.0, "band_gap_with_spin_orbit_eV": 0.0}, "ground_state": {"method": "r²SCAN+rVV10", "program": "dft", "energy_above_hull_meV_per_atom": 69, "band_gap_eV": 0.0, "magnetic_order": "none"}, "notes_on_the_results": {"notes": ["When HSE06 is made self-consistent with spin–orbit coupling, there is still no gap.", "The remaining notes are on the crystal's structure and ground state.", "Another structure of this formula, one built by analogy with a form of TlF, in space group Pbcm, lies 33 meV per atom below the crystal."]}, "run_times": {"this_property": ["HSE06 single point with band energies (8 atoms, 108 k-points, bands at 2 k-points): 25 s on 16 vCPUs (Intel Xeon).", "r²SCAN+SOC single point with band energies (8 atoms, 180 k-points, with a search for the band edges over many further k-points): 13 s on 16 vCPUs (Intel Xeon).", "HSE06+SOC single point with band energies (8 atoms, 108 k-points, bands at 2 k-points): 4.1 min on 16 vCPUs (Intel Xeon).", "r²SCAN single point, 2 runs (8 atoms): 8 s (72 k-points) and 36 s (576 k-points) on 4 vCPUs (Intel Xeon).", "r²SCAN single point with band energies (8 atoms, 320 k-points, bands at 254 k-points): 10 s on 16 vCPUs (Intel Xeon).", "Together these used 82 vCPU-minutes."]}}